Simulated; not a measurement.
{"subject": "A step of wet etching: the Si–Br bond of Si(SiH₃)₃–Br, attacked in water by OH⁻, with 3 further water molecules", "context": "The cluster is a free molecule that stands for one site of silicon after a halogen's etch, with no lattice to hold it. The etchant is met in TMAH, KOH and ammonia baths. Clusters and etchants are crossed systematically, so this needn't be a workable etch, and one step's rate isn't a film's etch rate.", "cluster_smiles": "[SiH3][Si:1]([SiH3])([SiH3])[Br:2]", "etchant_smiles": "[OH-:3]", "numbered_atoms": "1 is the centre, 2 leaves it, and 3 or an atom like it attacks. Protons on N, O, S and halogens are free to move, so the names are of the starting forms.", "total_charge": -1, "method": {"search": "A learned potential (OrbMol-v2), with a correction for the solvent that we fitted to DFT, searched at random for the complexes, intermediates and saddles, with protons passing directly or by way of the other molecules. It kept only paths on which the named etchant breaks the named bond, though a water may bind the centre too, and which leave the cluster's other bonds whole. So an attack by another of the molecules, on another bond or on a capping group may be faster. Most of that search ran on a quicker network that we taught to copy the potential, which then refined the lowest. All structures are closed shells, so no path by way of radicals, or of the solid's own electrons and holes, was searched.", "structures_and_vibrations": "B3LYP-D4 in PySCF, in a C-PCM continuum of water with SMD's radii (but at least 2 Å for metals), then converged the lowest candidates, followed each saddle downhill to both its ends by relaxations in short steps, and gave the vibrations, by differences of its forces. Its basis is def2-SVP on H to F, and def2-TZVP on heavier atoms without the main groups' f functions, with diffuse functions on N, chalcogens and halogens. Every structure, vibration and energy here is from DFT or beyond. ", "energies": "Final energies are single points by PySCF, in the def2-TZVPD basis with density fitting, in SMD's continuum of water at 25 °C, with SMD18's radii for Br and I and at least 2 Å for each metal. Elements past Kr have def2's scalar-relativistic core potentials, and there is no other relativity, no spin–orbit coupling and no counterpoise correction. The second continuum is C-PCM, with 1.2 times the van der Waals radii (1.32 Å for H, and at least 2.4 Å for metals) and no surface tensions. The values in a vacuum are on the same structures. There most ions with two or more negative charges don't bind their last electrons, which only the basis holds in. CCSD(T) is a composite estimate of its basis limit in a vacuum, with ωB97M-V's solvation energy added: Hartree–Fock in quadruple zeta, MP2's correlation extrapolated from triple and quadruple zeta (both by PySCF), and Psi4's DLPNO-CCSD(T) less its local MP2 in triple zeta, with its normal cut-offs, but for a tight one on pairs and looser ones on triples. The bases are jun-cc-pV(n+d)Z for H, B to F and Al to Cl, cc-pwCVnZ for the d block, and aug-cc-pwCVnZ less its highest diffuse shell for the heavier p block, with core potentials from Cu on. The d block's outer cores and the heavier p block's d shells are correlated, and other cores are frozen. On 14 small reactions of ours, the local approximation was 0.014 eV (0.6% of their mean size) from canonical CCSD(T) on average, and at most 0.04 eV (3%), and bound every complex a little too weakly.", "charges_and_bond_orders": "Charges, Wiberg's bond orders (both in intrinsic atomic orbitals) and frontier levels are ωB97M-V's in SMD. Atoms are numbered by their lines in that point's own structure, and angles are in degrees.", "free_energies": "A free energy adds to each method's energy the zero-point and thermal terms of a rigid rotor and harmonic oscillator, with Grimme's free-rotor entropy for soft modes, at 1 mol/L. Each state is the lowest arrangement that was found for it, with no symmetry number or entropy of conformers, so values are for one bond. Changes of conformer and of hydrogen bonds, the moves of protons away from an intermediate's centre or within the reactants' and products' complexes, and a metal's uptake of water are all taken to be fast.", "barriers_and_rates": "The barrier is the largest rise in free energy along the path, from the separate reactants, their complex, or any intermediate that is reached before that rise's top. B3LYP-D4, with estimated thermal terms, judges which minima off the path are so reached. But where such a minimum seemed deep enough to raise the barrier, and its way in lay within about 30 kJ/mol of that top, ωB97M-V at 25 °C settles it for all methods. Every method's barrier is along the path that is lowest by ωB97M-V, which needn't be its own lowest. Rates are Eyring's, with no tunnelling or recrossing. The continuum is that of pure water at 25 °C at every temperature, which is a rough stand-in for a hot or concentrated bath, and its own entropy is counted in the energy. Bringing molecules together costs a gas's entropy here, so a barrier from the separate reactants probably grows too fast with temperature, by roughly 15 kJ/mol in 100 K, and these rates give no reliable activation energy."}, "known_errors": "These calculations missed their check against measurements, in every method. On 31 measured rates of molecules in water, ωB97M-V's barriers are 13 kJ/mol (17%) off on average, which is over a hundredfold in rate. It orders 49 of 53 clearly different pairs of molecules' rates rightly, but its differences are about as far off as the measured ones are large. Against 19 etch rates of Si, Ge and their compounds, each taken as one site's barrier, it's 27 kJ/mol (30%) off, and orders only 16 of 21 clear pairs rightly, so it doesn't predict selectivities. Its 22 activation energies are 30 kJ/mol (51%) too low on average. No molecule tested an oxidation, fluoride's attack on Si, or any bond of Si or Ge but Si–O, and nothing tested HfO₂, ZrO₂, a low-k film or any III–V compound but AlN. Water's own path also runs in such a bath, so a barrier above water's doesn't mean that this etchant slows the step. In our own tests, three new searches in place of the one, with an earlier and less thorough way of following them up, moved 102 barriers by 4 kJ/mol (6%) on average, 13 of them by over 10, and by at most 26. Converging and vibrating the structures again in a triple-zeta basis on every atom moved 21 smaller cases' barriers by 1.2 kJ/mol (1.4%) on average, and by at most 4. The forces leave out the grid's response. Adding it, on a finer grid, moved 34 structures' free energies by 0.3 kJ/mol on average (0.4% of a typical barrier), and by at most 3.", "separate_reactants": {"about": "The zero of every level is the cluster alone at 1 mol/L, and the etchant together with its waters at 1 mol/L, each in the continuum.", "cluster": {"centre": "Si2", "centre's_charge": 0.14, "centre's_neighbours": [{"atoms": "Si2–Br5", "group": "Br, which leaves", "length_ang": 2.303, "bond_order": 0.86, "charge": -0.32, "hydrogen_bonds_accepted": 0}, {"atoms": "Si2–Si1", "group": "SiH₃", "length_ang": 2.346, "bond_order": 0.97, "charge": 0.42, "angle_from_the_leaving_atom": 106}, {"atoms": "Si2–Si3", "group": "SiH₃", "length_ang": 2.346, "bond_order": 0.97, "charge": 0.42, "angle_from_the_leaving_atom": 106}, {"atoms": "Si2–Si4", "group": "SiH₃", "length_ang": 2.346, "bond_order": 0.97, "charge": 0.42, "angle_from_the_leaving_atom": 106}], "highest_filled_eV": -9.547, "lowest_empty_eV": 0.407}, "etchant_with_its_waters": {"molecules": "OH⁻ + 3 H₂O", "highest_filled_eV": -9.85}}, "mechanism": "direct: no adduct of the new group was found to lie on the path", "lowest_path_found": [{"point": "held point 1", "what": "No lower saddle was found for this part, in which Si2–O6 forms, Si2–Br5 breaks and H19 moves from O6 to O8. In its place this is the structure relaxed with Si2–O6 held apart, from which DFT falls to the bonded side when it's let go.", "force_left_on_that_bond_eV_per_ang": 0.11, "free_energy_at_25_C_kJ_per_mol": {"ωB97M-V": 30.7, "PBE0-D3(BJ)": 34.9, "r²SCAN-D4": 31.8, "LC-ωPBE-D3(BJ)": 34.2, "CCSD(T)": 35.5, "ωB97M-V in C-PCM": 36.5}, "energy_without_thermal_terms_by_ωB97M-V_kJ_per_mol": -26.6, "centre": "Si2", "centre's_charge": 0.14, "centre's_neighbours": [{"atoms": "Si2–Br5", "group": "Br, which leaves", "length_ang": 2.323, "bond_order": 0.83, "charge": -0.34, "hydrogen_bonds_accepted": 0}, {"atoms": "Si2–Si1", "group": "SiH₃", "length_ang": 2.346, "bond_order": 0.98, "charge": 0.42, "angle_from_the_leaving_atom": 102}, {"atoms": "Si2–Si3", "group": "SiH₃", "length_ang": 2.354, "bond_order": 0.97, "charge": 0.43, "angle_from_the_leaving_atom": 106}, {"atoms": "Si2–Si4", "group": "SiH₃", "length_ang": 2.345, "bond_order": 0.98, "charge": 0.42, "angle_from_the_leaving_atom": 102}, {"atoms": "Si2–O6", "group": "OH₂", "length_ang": 3.366, "bond_order": 0, "charge": -0.86, "hydrogen_bonds_accepted": 0, "angle_from_the_leaving_atom": 174}], "other_imaginary_modes_counted_as_real_per_cm": ["9i"]}, {"point": "the products' complex", "molecules": "Si₄H₁₀O + Br⁻ + 3 H₂O", "free_energy_at_25_C_kJ_per_mol": {"ωB97M-V": -86.9, "PBE0-D3(BJ)": -79.1, "r²SCAN-D4": -84.4, "LC-ωPBE-D3(BJ)": -77.0, "CCSD(T)": -84.2, "ωB97M-V in C-PCM": -100.8}, "energy_without_thermal_terms_by_ωB97M-V_kJ_per_mol": -156.1, "centre": "Si2", "centre's_charge": 0.5, "centre's_neighbours": [{"atoms": "Si2–Br5", "group": "Br, which leaves", "length_ang": 4.205, "bond_order": 0, "charge": -0.77, "hydrogen_bonds_accepted": 3}, {"atoms": "Si2–Si1", "group": "SiH₃", "length_ang": 2.354, "bond_order": 0.96, "charge": 0.36}, {"atoms": "Si2–Si3", "group": "SiH₃", "length_ang": 2.347, "bond_order": 0.97, "charge": 0.39}, {"atoms": "Si2–Si4", "group": "SiH₃", "length_ang": 2.355, "bond_order": 0.95, "charge": 0.35}, {"atoms": "Si2–O8", "group": "OH", "length_ang": 1.678, "bond_order": 0.74, "charge": -0.88, "hydrogen_bonds_accepted": 1}]}], "barrier": {"at_25_C_kJ_per_mol": {"ωB97M-V": 30.7, "PBE0-D3(BJ)": 34.9, "r²SCAN-D4": 31.8, "LC-ωPBE-D3(BJ)": 34.2, "CCSD(T)": 35.5, "ωB97M-V in C-PCM": 36.5}, "range_over_the_methods_kJ_per_mol": 5.8, "that_range_as_percent_of_ωB97M-V's_barrier": 19, "by_ωB97M-V_it_runs": "from the separate reactants to held point 1", "its_parts_by_ωB97M-V_kJ_per_mol": {"energy_in_a_vacuum": -68.8, "the_continuum": 42.2, "zero_point_energy": 5.6, "thermal_enthalpy": 1.0, "minus_T_times_entropy": 50.7}, "the_same_rise_by_the_structures'_B3LYP-D4_kJ_per_mol": 38.0}, "rates": [{"celsius": 25, "barrier_by_ωB97M-V_kJ_per_mol": 30.7, "log10_of_the_rate_per_second_with_1_mol_per_L_of_etchant": {"ωB97M-V": 7.4, "PBE0-D3(BJ)": 6.7, "r²SCAN-D4": 7.2, "LC-ωPBE-D3(BJ)": 6.8, "CCSD(T)": 6.6, "ωB97M-V in C-PCM": 6.4}, "log10_of_the_dilute_rate_constant_from_the_separate_reactants_by_ωB97M-V_L_per_mol_s": 7.4}, {"celsius": 80, "barrier_by_ωB97M-V_kJ_per_mol": 40.3, "log10_of_the_rate_per_second_with_1_mol_per_L_of_etchant": {"ωB97M-V": 6.9, "PBE0-D3(BJ)": 6.3, "r²SCAN-D4": 6.8, "LC-ωPBE-D3(BJ)": 6.4, "CCSD(T)": 6.2, "ωB97M-V in C-PCM": 6.0}}], "no_reactants'_complex": "By ωB97M-V at 25 °C, the lowest that was found lies above both the separate reactants and a saddle or held point that leads on from it, so it's left out, and the path starts from the separate reactants.", "net_reaction": {"about": "That bond's reaction with the neutral reagent, between separate molecules in the continuum with no explicit water, each at 1 mol/L but for water, which is pure. Against eight measured equilibria, ωB97M-V's net reactions are 28 kJ/mol (109%) too favourable for the four in which HF replaces a borate's OH, and 6 (47%) off on average for the rest.", "smiles": "O + [SiH3][Si]([SiH3])([SiH3])Br >> Br + O[Si]([SiH3])([SiH3])[SiH3]", "free_energy_at_25_C_kJ_per_mol": {"ωB97M-V": 26.5, "PBE0-D3(BJ)": 33.8, "r²SCAN-D4": 24.9, "LC-ωPBE-D3(BJ)": 29.1, "CCSD(T)": 30.1, "ωB97M-V in C-PCM": 20.0}, "energy_without_thermal_terms_by_ωB97M-V_kJ_per_mol": 43.5}, "starts_in_the_search": 10419, "doubts": ["Some of these results are doubtful; see the notes after them."], "series": ["Si–Br, with H or SiH₃ on the centre, in which what changes is the number of SiH₃ groups on the centre", "Si(SiH₃)₃–Br with each etchant"], "structures_ang": {"the separate cluster": ["Si 1.921 -0.595 1.038", "Si -0.146 0.277 0.353", "Si -1.798 -1.371 0.111", "Si 0.032 1.670 -1.526", "Br -0.856 1.632 2.076", "H 1.742 -1.371 2.292", "H 2.877 0.517 1.278", "H 2.455 -1.486 -0.024", "H -1.923 -2.139 1.376", "H -3.098 -0.729 -0.208", "H -1.415 -2.291 -0.992", "H 0.496 0.867 -2.688", "H -1.294 2.265 -1.833", "H 1.008 2.754 -1.251"], "held point 1": ["Si -0.030 -2.203 1.370", "Si -0.090 0.071 1.946", "Si 2.022 0.963 2.476", "Si -1.389 1.496 0.611", "Br -1.307 0.048 3.925", "O 1.944 0.233 -0.731", "O -0.329 1.440 -3.692", "O 0.141 -0.750 -2.341", "O -2.349 -1.348 -1.860", "H -1.384 -2.649 0.949", "H 0.368 -2.965 2.583", "H 0.939 -2.478 0.283", "H 2.313 2.152 1.636", "H 2.024 1.383 3.902", "H 3.086 -0.054 2.283", "H -1.447 2.813 1.300", "H -2.767 0.955 0.504", "H -0.818 1.687 -0.743", "H 1.244 -0.155 -1.358", "H -0.722 2.030 -3.033", "H -0.141 0.581 -3.182", "H 0.545 -1.424 -2.907", "H 1.882 1.191 -0.853", "H -2.371 -1.869 -1.045", "H -1.364 -1.150 -2.024"], "the products' complex": ["Si 1.631 -2.178 1.895", "Si 0.357 -0.288 1.310", "Si -1.111 0.236 3.065", "Si 1.813 1.530 0.966", "Br 0.983 -1.513 -2.664", "O -2.025 1.312 -1.544", "O -2.075 -0.544 -3.656", "O -0.612 -0.591 -0.026", "O 0.538 1.881 -2.646", "H 2.329 -1.912 3.183", "H 0.761 -3.373 2.068", "H 2.657 -2.491 0.865", "H -2.009 -0.909 3.371", "H -0.322 0.559 4.283", "H -1.952 1.413 2.719", "H 2.795 1.258 -0.116", "H 1.066 2.771 0.630", "H 2.566 1.766 2.229", "H -1.620 0.722 -0.873", "H -2.692 -1.283 -3.542", "H -1.194 -0.919 -3.434", "H -2.190 0.703 -2.298", "H -0.145 -0.920 -0.837", "H 0.809 0.943 -2.700", "H -0.358 1.828 -2.248"]}, "notes_on_the_results": {"doubts": ["The highest point of the climb is held point 1, and no saddle, so the barrier is only a rough one."]}, "run_times": ["search by a learned potential (OrbMol-v2) plus a model of solvation (25 atoms): 660 s on 32 vCPUs (AMD EPYC).", "convergence of saddles, with the descents to their ends, by B3LYP-D4 in C-PCM water, in PySCF (25 atoms): 660 s on 8 vCPUs (AMD EPYC).", "relaxation of the lowest candidates by B3LYP-D4 in C-PCM water, in PySCF, 3 runs (14 to 25 atoms): 30 to 592 s each on 8 vCPUs (AMD EPYC, Intel Xeon).", "vibrations by B3LYP-D4 in C-PCM water, in PySCF, 5 runs (14 to 25 atoms): 125 to 1,075 s each on 16 vCPUs (AMD EPYC, Intel Xeon).", "search by a learned potential (OrbMol-v2) plus a model of solvation, 3 runs (11 to 15 atoms): 21 to 298 s each on 16 vCPUs (AMD EPYC).", "relaxation of the lowest candidates by B3LYP-D4 in C-PCM water, in PySCF, 4 runs (2 to 15 atoms): 16 to 108 s each on 4 vCPUs (AMD EPYC).", "vibrations by B3LYP-D4 in C-PCM water, in PySCF, 3 runs (2 to 11 atoms): 7 to 101 s each on 4 vCPUs (AMD EPYC).", "search by a learned potential (OrbMol-v2) plus a model of solvation, 2 runs (2 to 3 atoms): 10 to 18 s each on 4 vCPUs (AMD EPYC).", "def2-TZVPD single points in PySCF, in four functionals in SMD water, and in ωB97M-V also in C-PCM and a vacuum, 8 runs (2 to 25 atoms): 16 to 937 s each on 4 vCPUs (AMD EPYC, Intel Xeon)."]}